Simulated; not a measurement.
{"formula": "SrSn2Se4", "space_group": "Fdd2", "property": "a calculation that gave no result", "of": "a U for most anions' p and metals' d shells, and the gap", "method": {"name": "ACBN0, starting from the crystal as relaxed in r²SCAN+rVV10", "program": "The DFT code for the ground state", "in_general": "ACBN0 gives most anions' p shells and most metals' filled or filling d shells a U, from their Hartree–Fock energy, self-consistently in PBEsol without spin–orbit coupling. Its orbitals aren't orthogonalised, which can change gaps by 1 eV. A magnet starts from its ground state's order, and its orbitals' states aren't searched. On 67 crystals, four magnetic, our tests missed measured gaps by 0.5 eV on average, and by up to 2.4. Our own scripts read the gaps from them."}, "notes": ["Its times may leave out other runs that it had begun."], "structure": {"cell": {"a": 21.085, "b": 21.079, "c": 15.098}, "sites": [["Sr", "8a", 0, 0, 0], ["Sr", "8a", 0, 0, 0.4777], ["Sr", "16b", 0.0031, 0.2465, 0.9911], ["Sn", "16b", 0.0575, 0.1259, 0.1938], ["Sn", "16b", 0.0856, 0.3764, 0.2714], ["Sn", "16b", 0.1064, 0.3744, 0.7759], ["Sn", "16b", 0.1126, 0.1247, 0.7525], ["Se", "16b", 0.0376, 0.3744, 0.5915], ["Se", "16b", 0.0249, 0.1221, 0.8676], ["Se", "16b", 0.0147, 0.1274, 0.3503], ["Se", "16b", 0.0299, 0.3763, 0.0771], ["Se", "16b", 0.1099, 0.2228, 0.6539], ["Se", "16b", 0.1101, 0.028, 0.6511], ["Se", "16b", 0.1191, 0.2224, 0.1422], ["Se", "16b", 0.1191, 0.0288, 0.1432]], "relaxed_in": "r²SCAN+rVV10", "starting_structure": "a measured one from the Crystallography Open Database"}, "notes_on_the_results": {"notes": ["For this cell Octopus would need more memory than a run is given here."]}}